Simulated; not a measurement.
{"formula": "KH2SCl", "space_group": "Pmma", "property": "electric field gradients and quadrupole couplings", "method": {"name": "r²SCAN+rVV10", "program": "dft", "known_error": "In our tests on 74 crystals, 83 quadrupole couplings of various elements lay typically 10% from the measured ones, and within 25% four times in five, though small ones can be far off."}, "notes": ["The gradients are for atoms at rest. Vzz is the tensor's principal value of largest size. A coupling is the size of eQVzz/h, for the isotope's tabulated quadrupole moment Q (Stone, IAEA, INDC(NDS)-0833, 2021).", "Our tests had no ²H.", "The remaining notes are on the crystal's structure and ground state.", "The gap in r²SCAN+rVV10 is typically 20 to 30% too narrow, by our tests."], "values": {"sites": {"K": {"Vzz_1e21_V_per_m2": 1.88, "asymmetry": 0.18, "isotope": "39K", "quadrupole_coupling_size_MHz": 2.74, "highest_NQR_line_MHz": 1.38}, "H": {"Vzz_1e21_V_per_m2": 1.9, "asymmetry": 0.15, "isotope": "2H", "quadrupole_coupling_size_MHz": 0.132, "highest_NQR_line_MHz": 0.104}, "S": {"Vzz_1e21_V_per_m2": -20.1, "asymmetry": 0.67, "isotope": "33S", "quadrupole_coupling_size_MHz": 33.8, "highest_NQR_line_MHz": 18.1}, "Cl": {"Vzz_1e21_V_per_m2": 0.87, "asymmetry": 0.58, "Vzz_axis": "along c", "isotope": "35Cl", "quadrupole_coupling_size_MHz": 1.71, "highest_NQR_line_MHz": 0.901}}}, "structure": {"cell": {"a": 8.586, "b": 4.383, "c": 5.978}, "sites": [["K", "2a", 0, 0, 0], ["H", "4k", 0.25, 0.2221, 0.4234], ["S", "2e", 0.25, 0, 0.5812], ["Cl", "2f", 0.25, 0.5, 0.08]], "relaxed_in": "r²SCAN+rVV10", "starting_structure": "a calculated one, made by putting other elements into a structure from the Materials Project or the Crystallography Open Database and relaxing it with the learned potential PET-OMat"}, "ground_state": {"method": "r²SCAN+rVV10", "program": "dft", "energy_above_hull_meV_per_atom": 39, "magnetic_order": "none"}, "notes_on_the_results": {"notes": ["By Löwdin's projections, Cl's p orbital along the axis of Vzz holds 1.90 electrons, and the two across it 1.93 each on average. These counts move charge from anions to cations, so they compare only between sites with like neighbours, and to about 0.03 electron. In our tests an imbalance of under 0.2 electron followed the gradient poorly."]}, "run_times": {"this_property": ["r²SCAN+rVV10 single point with electric field gradients (10 atoms, 180 k-points): 15 s on 4 vCPUs (Intel Xeon).", "r²SCAN+rVV10 single point (10 atoms, 180 k-points): 18 s on 4 vCPUs (Intel Xeon).", "Together these used 2.2 vCPU-minutes."]}}